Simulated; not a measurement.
{"formula": "Li4PdSbO6", "space_group": "C2", "property": "effective masses", "method": {"name": "r²SCAN without spin–orbit coupling or phonons, as the bare bands' conductivity masses, averaged over each edge's carriers at 300 K", "program": "The DFT code and BoltzTraP2 26.3.1"}, "notes": ["A carrier's mass is the harmonic mean over directions.", "The distance to the next band is the least at one k-point, among the states within 0.1 eV of the edge.", "The masses are averaged over magnetic domains.", "Spin–orbit coupling on its heavy atoms can change the masses markedly.", "The moments are held in their order, which a real crystal may have lost at 300 K. Another order, even of nearly the same energy, can halve or double a heavy mass.", "The remaining notes are on the crystal's structure and ground state.", "r²SCAN can choose the wrong magnetic order, or give one to a crystal that really has none."], "caution": "Some of these results are doubtful; see the notes after them.", "structure": {"cell": {"a": 5.177, "b": 9.153, "c": 5.118, "beta": 108.44}, "sites": [["Li", "2a", 0, 0, 0], ["Li", "2a", 0, 0.3165, 0], ["Li", "2a", 0, 0.6631, 0], ["Li", "2b", 0, 0.1613, 0.5], ["Pd", "2b", 0, 0.8301, 0.5], ["Sb", "2b", 0, 0.4984, 0.5], ["O", "4c", 0.2311, 0.4927, 0.2589], ["O", "4c", 0.2353, 0.6498, 0.7403], ["O", "4c", 0.2448, 0.3394, 0.7259]], "relaxed_in": "r²SCAN", "starting_structure": "a calculated one from the Open Quantum Materials Database"}, "values": {"electron_mass_mₑ": 4.2, "electron_masses_by_direction_mₑ": {"at 10° from a": 2.8, "at 10° from the normal to the ab plane": 5.2, "along b": 5.7}, "electron_density_of_states_mass_mₑ": 4.9, "effective_density_of_conduction_states_at_300_K_per_cm3": 2.7e+20, "distance_to_the_next_conduction_band_of_its_spin_eV": 0.38, "hole_mass_mₑ": 7.7, "hole_masses_by_direction_mₑ": {"along b": 5.0, "at 19° from the normal to the ab plane": 7.6, "at 19° from a": 18}, "hole_density_of_states_mass_mₑ": 6.6, "effective_density_of_valence_states_at_300_K_per_cm3": 4.3e+20, "distance_to_the_next_valence_band_of_its_spin_eV": 1.34}, "ground_state": {"method": "r²SCAN", "program": "dft", "energy_above_hull_meV_per_atom": 51, "magnetic_order": "antiferromagnetic"}, "notes_on_the_results": {"notes": ["The gap of these bands, 0.69 eV, is well under HSE06's, 2.06, so their edges may be other states than the real ones, or have other shapes.", "The magnetic cell is twice as large as the crystal's primitive cell. That folds the bands, so the next band can be the same one, brought from another wavevector.", "The remaining notes are on the crystal's structure and ground state.", "Without a U, the gap in r²SCAN of a compound with moments on an open d shell can be several times too narrow."], "on_the_method": {"known_error": "We have no test on magnets or on bands as narrow as its electrons' and holes', whose masses depend strongly on the functional, and whose real carriers often hop as small polarons."}}, "run_times": {"this_property": ["r²SCAN single point with band energies, 5 runs (24 atoms, 168 k-points, spin-polarised): from 46 s (bands at 132 k-points) to 2.2 min (bands at 290 k-points) on 16 vCPUs (Intel Xeon), summing to 7.7 min.", "BoltzTraP2, band interpolation and Boltzmann transport (24 atoms, 6 bands, 382 irreducible k-points): 5 s on 4 vCPUs (Intel Xeon).", "Together these used 2.1 vCPU-hours."]}}